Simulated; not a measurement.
{"formula": "NbNiCuZn", "space_group": "P4mm", "property": "orbital make-up of the electronic states", "method": {"name": "r²SCAN, with Löwdin's projections of the states", "program": "our DFT code", "known_error": "In our tests on 61 crystals, our DFT code and VASP agreed within 0.05 eV on a centre and 1 point on a share nine times in ten, but another choice of orbitals often changes a share by 10 to 60% of itself, and typically moves a centre by 0.1 eV, or by 0.3 for an early metal's d and 0.7 for a metal's p."}, "notes": ["Our DFT code projects the states on free atoms' orbitals, made orthogonal by Löwdin's method, and our own script averages over energy, so counts and shares are approximate.", "A shell's centre is the mean energy of the middle 80% of its filled states, over all its element's atoms, and its marks are the means around their 10% and 90% points. Its count includes its share of the bonds, so a formally empty shell has one too.", "In our tests against measurement (in arXiv:1505.05245 and arXiv:2007.11150), r²SCAN put the d states of Zn and Cd 1.6 to 3.2 eV too high.", "Energies are from the Fermi level, and states are counted down to −12 eV, or −17 for Nb 4d and Zn 3d. A shell may have gaps between its marks, so its centre is a mean and needn't be a level. Weight in a distant band can pull a mark far out, and the centre too.", "Densities of states are of both spins, and are converged to about 5%, except beside narrow peaks and in dips. Those at the Fermi level are averaged over about 0.1 eV, so beside a steep edge they take in its tail.", "The rest of the states lies in shells that aren't named, such as most elements' outer s, or in no orbital, as between the atoms. Most metals' empty p shells aren't projected on, so their neighbours' counts and shares take in part of that weight."], "structure": {"cell": {"a": 2.748, "c": 7.006}, "sites": [["Nb", "1a", 0, 0, 0], ["Ni", "1b", 0.5, 0.5, 0.2616], ["Cu", "1b", 0.5, 0.5, 0.7158], ["Zn", "1a", 0, 0, 0.482]], "relaxed_in": "r²SCAN", "starting_structure": "a calculated one from the Alexandria database"}, "values": {"filled_shells": {"Nb 4d": {"electrons_per_atom": 4.4, "centre_eV": -2.43, "lower_mark_eV": -4.6, "upper_mark_eV": -0.5}, "Ni 3d": {"electrons_per_atom": 8.9, "centre_eV": -2.14, "lower_mark_eV": -3.5, "upper_mark_eV": -1.0}, "Cu 3d": {"electrons_per_atom": 9.7, "centre_eV": -3.46, "lower_mark_eV": -4.4, "upper_mark_eV": -2.5}, "Zn 3d": {"electrons_per_atom": 10.0, "centre_eV": -7.61, "lower_mark_eV": -8.0, "upper_mark_eV": -6.9}}, "states_at_the_fermi_level_per_eV_per_atom": 0.63, "mean_states_per_eV_per_atom_in_ranges_from_the_fermi_level": {"−1.5 to 0 eV": 0.77, "−0.3 to 0 eV": 0.51, "0 to 0.3 eV": 0.71, "0 to 1.5 eV": 0.49}, "shares_at_the_fermi_level_percent": {"Nb 4d": 46, "Ni 3d": 26, "Cu 3d": 6, "the rest": 22}, "states_at_the_fermi_level_per_eV_per_atom_of_its_element": {"Nb 4d": 1.15, "Ni 3d": 0.65, "Cu 3d": 0.14, "Zn 3d": 0.01}}, "ground_state": {"method": "r²SCAN", "program": "our DFT code", "energy_above_hull_meV_per_atom": 67, "magnetic_order": "none"}, "notes_on_the_results": {"notes": ["Within 1.5 eV of the Fermi level the density of states, per eV and atom and averaged over about 0.1 eV, is highest (1.25) at the lower end of that range. Within 1.5 eV of the Fermi level it is lowest (0.32) at +0.90 eV."]}, "run_times": {"this_property": ["Our DFT code, r²SCAN single point with density of states (4 atoms, 845 k-points, 5,760-point k-mesh for the density of states): 61 s on 4 vCPUs (Intel Xeon)."]}}